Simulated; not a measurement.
{"formula": "LaNi4Zn", "space_group": "P-6m2", "property": "electric field gradients and quadrupole couplings", "method": {"name": "r²SCAN", "program": "our DFT code", "known_error": "In our tests on 74 crystals, 83 quadrupole couplings of various elements lay typically 10% from the measured ones, and within 25% four times in five, though small ones can be far off."}, "notes": ["The gradients are for atoms at rest. Vzz is the tensor's principal value of largest size. A coupling is the size of eQVzz/h, for the isotope's tabulated quadrupole moment Q (Stone, IAEA, INDC(NDS)-0833, 2021). A site's number counts its element's sites in the structure's order."], "caution": "Some of these results are doubtful; see the notes after them.", "structure": {"cell": {"a": 5.075, "c": 3.91}, "sites": [["La", "1a", 0, 0, 0], ["Ni", "1c", "1/3", "2/3", 0], ["Ni", "3k", 0.497, 0.503, 0.5], ["Zn", "1e", "2/3", "1/3", 0]], "relaxed_in": "r²SCAN", "starting_structure": "a calculated one from the Materials Project"}, "values": {"sites": {"La": {"Vzz_1e21_V_per_m2": 7.71, "asymmetry": 0.0, "Vzz_axis": "along c", "isotope": "139La", "quadrupole_coupling_size_MHz": 38.4, "highest_NQR_line_MHz": 8.23}, "Ni1": {"Vzz_1e21_V_per_m2": -2.18, "asymmetry": 0.0, "isotope": "61Ni", "quadrupole_coupling_size_MHz": 8.55, "highest_NQR_line_MHz": 4.28}, "Ni2": {"Vzz_1e21_V_per_m2": -3.21, "asymmetry": 0.7, "isotope": "61Ni", "quadrupole_coupling_size_MHz": 12.6, "highest_NQR_line_MHz": 6.78}, "Zn": {"Vzz_1e21_V_per_m2": -8.21, "asymmetry": 0.0, "isotope": "67Zn", "quadrupole_coupling_size_MHz": 24.2, "highest_NQR_line_MHz": 7.26}}}, "ground_state": {"method": "r²SCAN", "program": "our DFT code", "energy_above_hull_meV_per_atom": 18, "magnetic_order": "none"}, "notes_on_the_results": {"notes": ["The gradient at Ni1 and Ni2 is less sure than the known error says. In our repeats of gradients over 0.3 × 10²¹ V/m² that passed our other checks, our DFT code's and VASP's sizes differed by over a quarter at 17 of 48 sites of Ni and 12 of 44 of Ir, against 4% of all others.", "At Ni1, Ni2 and Zn, a coarser mesh of k-points may change the gradient by up to a quarter, or by 0.04 × 10²¹ V/m² where it is small.", "The remaining notes are on the crystal's structure and ground state.", "The crystal lies 18 meV per atom above another structure of this formula, one built by analogy with a form of LaNi₄Al, in space group Cmmm."]}, "run_times": {"this_property": ["Our DFT code, r²SCAN single point with electric field gradients, 2 runs (6 atoms): 43 s (2,704 k-points) and 65 s (5,376 k-points) on 4 vCPUs (AMD EPYC)."]}}